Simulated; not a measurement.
{"step": "SiHCl3* → SiCl3* + H*", "covered_by": "(Cp)*, 3 in the cell, or 1.9 a nm²", "abbreviations": {"Cp": "cyclopentadienyl, C5H5"}, "face": "CoSi(100)", "about": "Part of a network of reactions for the thermal atomic layer deposition of CoSi on itself. The slab was cut from the crystal at rev-vdW-DF2's lattice (a = 4.419 Å), and is 7.5 Å thick, with its lowest 50% of atoms held and Co and Si outermost. In rev-vdW-DF2 it had the lowest surface energy, by only 1 to 3%, of 29 endings of 6 low-index faces that aren't polar, each in its smallest cell, at chemical potentials midway between those of the film's equilibria with its two neighbouring solids. In rev-vdW-DF2's tests of this slab with Cl, CO and an adatom, a finer k-mesh than the energies' moved an energy of adsorption by up to 0.008 eV (0.5%), a wider cell (where the site was the same) by 0.005 eV (0.3%), and more held layers by 0.01 eV (0.7%), where the percentages are of those energies' mean size. The clean slab has no moment in rev-vdW-DF2, but r²SCAN+rVV10 has a magnetic state that is 20 meV an atom lower, which isn't used.", "method": "Plane-wave PAW DFT in our DFT code. rev-vdW-DF2 made the structures and vibrations, from starts that learned potentials proposed, and r²SCAN+rVV10, optB88-vdW and RPBE are single points on those structures. optB88-vdW is close kin to rev-vdW-DF2, so their agreement shows little. RPBE has no dispersion, so it binds large fragments too weakly, to the slab and to each other. A star marks what is adsorbed. Energies are electronic, with no zero-point energy unless they say so. PET-MAD ran with D3 dispersion. The slab is Co64Si64, with its lowest 64 atoms held, in a cell of 1.56 nm² by 25 Å, with a dipole correction. Its k-mesh is 2×2 shifted for structures and 2×2 shifted for energies, which are extrapolated from a Gaussian smearing of 0.2 eV. Each energy had a search for lower electronic states. rev-vdW-DF2's also tested for a magnet, and the other methods have spin only where it found one. In a bond or a structure the slab's atoms are marked (s) and the layer's (l), and z is from the slab's highest atom under the layer alone. Atoms count as bonded within 1.22 times the sum of their covalent radii plus 0.1 Å, and hollows of different stacking aren't told apart. Wavenumbers are with the slab held still, so by the reduced mass the stretch of a bond to one of its atoms is too low, by up to about half where that atom is much the lighter. The layer is held still too, so the stretch of a heavy atom's bond to one of its light atoms can be several times too low. The layer's copies are spectators, and whatever the equation names is added to them. Every structure has that same count, which stay whole on the slab but are arranged anew, and its energy is taken against the layer alone, as its own search arranged it, which needn't be the lowest way. What is added can squeeze the spectators into the rest of a small cell, which can cost more than on a wide face at this coverage. Only a metal atom that is added, bare or in a complex, may bond to spectators, and not if one of its ligands is their like. Any other bond to one counts as another species, and so as another step. Whether such a layer would form, or last at a process's temperature, isn't tested here. Each reactant and product is at its lowest found, in a cell of its own with the whole layer. But SiHCl3* was sought by landing the free molecule, so a lower form may lie behind a barrier. A path may pass through such a form, and the values still count from the given one.", "the_layer_alone_in_rev-vdW-DF2": {"copies_by_their_bonds": {"C to 1 Co (×2); C to 1 Si": 3}}, "search": "The learned potential PET-MAD began 18 scans and 40 guesses with the bonds half made, tried tops in 128 further arrangements of the spectators, and refined the lowest. DFT tried 3 of its lowest paths, and a lower one may exist. Moves between sites, of the spectators too, are taken to be faster than the step.", "known_errors": ["Against 15 barriers of small molecules on Ru, Rh, Ir and NiAl, derived from measurements (three are those of functionals that match molecular beams, one of them RPBE), the mean absolute error was 0.41 eV (46% of the mean size) in rev-vdW-DF2, 0.50 (55%) in r²SCAN+rVV10, 0.35 (39%) in optB88-vdW and 0.16 (18%) in RPBE. On average rev-vdW-DF2 put the 7 from the gas 0.56 eV (77%) too low, the 5 splittings on the surface 0.29 eV (31%) too low and the 3 recombinations 0.28 eV (22%) too high. In rev-vdW-DF2, 29 differences between them of over 0.2 eV (0.87 on average) were 58% off, and 86% had the right sign. So rev-vdW-DF2 missed our pass mark (0.2 eV and 25%, with differences under 50% off and 85% right in sign). RPBE met it. Trends between faces are barely tested. No measured case had a halogen, a precursor or a large ligand, or was on Mo or a silicide.", "That check is of clean faces. Among spectators only two values were checked, water's binding among O on Ru and CO's barrier to burning among O on Rh (with 0.44 of a layer, against the measured 0.5), and the mean absolute error was 0.18 eV (20% of the mean size) in rev-vdW-DF2, 0.33 (37%) in r²SCAN+rVV10, 0.18 (21%) in optB88-vdW and 0.27 (30%) in RPBE. These are too few for a pass.", "A lower arrangement may exist. A fragment that is no step's reactant has seldom had such a start.", "Of 161 random states and tops on covered faces, a search twice as long from another seed found one lower by over 0.1 eV for 29 (18%), by 1.12 eV at most, and only a higher one for 25. It found one for 1 of the 2 that had none.", "In 14 random cases with no spin in the narrower cells, VASP's r²SCAN+rVV10 gave the saddles' heights over their two ends within 0.008 eV of this program's on average (1.0% of their mean size), and 0.04 eV at worst."], "outcome": "The top is a saddle that was converged on DFT's forces, with a negative curvature along its mode. DFT relaxations from its two sides gave the structures before and after it. Those could stop at 0.05 eV/Å, so either may be a shelf and no true minimum.", "top_above_the_reactants_eV": {"covered": {"rev-vdW-DF2": 0.47, "r²SCAN+rVV10": 0.55, "optB88-vdW": 0.55, "RPBE": 0.84, "range": "0.37 eV, 61% of their mean size (0.08 eV without RPBE)"}, "clean": {"r²SCAN+rVV10": -0.05, "optB88-vdW": 0.15, "RPBE": 0.04}}, "top_above_the_free_molecule_eV": {"covered": {"rev-vdW-DF2": -0.23, "r²SCAN+rVV10": -0.22, "optB88-vdW": -0.25, "RPBE": 1.08, "range": "1.33 eV, 299% of their mean size (0.03 eV without RPBE)", "signs": "differ, but only by RPBE's"}, "clean": {"r²SCAN+rVV10": -1.32, "optB88-vdW": -1.04, "RPBE": 0.04}}, "rise_of_the_top_from_the_clean_face_eV": {"rev-vdW-DF2": 0.96, "r²SCAN+rVV10": 1.09, "optB88-vdW": 0.8, "RPBE": 1.04, "range": "0.29 eV, 30% of their mean size (0.29 eV without RPBE)", "signs": "agree"}, "rates": {"about": "By transition-state theory, at kT/h over the highest in free energy of the top and the two sides, with no tunnelling, diffusion or count of equivalent paths. Where two fragments meet, a constant is per site, and is to be multiplied by both coverages. The adsorbate's atoms vibrate harmonically on a rigid slab, with imaginary modes and those under 50 cm⁻¹ raised to that, which understates the entropy of what is loosely bound. They leave out the layer's own vibrations and the entropy of its arrangements. The products apart have no energy here, so no rise to them is counted.", "°C": [200, 300, 400], "forward": {"rev-vdW-DF2_zero_point_change_to_the_top_eV": -0.11, "rev-vdW-DF2_prefactor_over_the_top_at_300_°C_per_s": "2.5e+12", "log10_rate_constant_per_s": {"rev-vdW-DF2": [8.6, 9.3, 9.8], "r²SCAN+rVV10": [7.7, 8.6, 9.2], "optB88-vdW": [7.6, 8.5, 9.1], "RPBE": [4.6, 6.0, 7.0], "range": [4.0, 3.3, 2.8], "range_without_RPBE": [1.0, 0.8, 0.7]}}, "from_the_gas": {"about": "Of an ideal gas that is trapped at every collision, and then either leaves or takes this step, on 15 sites a nm². It assumes a free way to where the path begins, which may be a ready hole in the layer, so the real chance may be orders of magnitude lower.", "collisions_per_site_and_s_at_10_Pa": [6900.0, 6300.0, 5800.0], "log10_chance_per_collision_if_the_way_in_is_free": {"rev-vdW-DF2": [-0.9, -1.2, -1.5], "r²SCAN+rVV10": [-0.9, -1.3, -1.5], "optB88-vdW": [-0.7, -1.1, -1.3], "RPBE": [-14.8, -12.7, -11.2], "range": [14.1, 11.6, 9.9], "range_without_RPBE": [0.2, 0.2, 0.2]}}}, "in_rev-vdW-DF2": {"apart": {"SiHCl3*": "Cl to 1 Co", "H*": "H to 1 Co"}, "along_the_path": {"before": {"eV_against_the_top_on_the_structures_mesh": -0.47, "parting_Si2–H3_Å": 1.48, "bonded": "Cl to 1 Co"}, "top": {"eV_against_the_top_on_the_structures_mesh": 0.0, "parting_Si2–H3_Å": 1.66, "bonded": "Cl to 1 Co (×2); H to 1 Co"}, "after": {"eV_against_the_top_on_the_structures_mesh": -0.14, "parting_Si2–H3_Å": 2.18, "bonded": "Cl to 1 Co (×2); H to 1 Co"}}, "at_the_top": {"bonds_to_the_slab_Å": {"Cl1–Co(s)": [2.53], "H3–Co(s)": [1.82], "Cl5–Co(s)": [2.42]}, "own_bonds_Å": {"Cl1–Si2": 2.18, "Si2–H3": 1.66, "Si2–Cl4": 2.09, "Si2–Cl5": 2.17}, "bader_charge_e": -0.36, "bader_charges_e": {"Cl1": -0.69, "Si2": 2.03, "H3": -0.31, "Cl4": -0.71, "Cl5": -0.69}, "work_function_eV": {"the_layer_alone": 4.33, "with_it": 4.48}, "wavenumbers_cm-1": "317i 40 50 63 99 108 118 165 188 214 408 477 572 730 1089", "to_the_nearest_spectators_Å": ["Si2–H(l) 2.64", "Cl1–H(l) 2.92", "Cl1–H(l) 4.13"], "structure_Å": "Cl1 0.00 0.00 2.38; Si2 2.16 -0.25 2.44; H3 2.41 0.14 0.84; Cl4 2.64 0.21 4.42; Cl5 2.62 -2.37 2.32; Co(s) -0.39 0.37 -0.10; Co(s) 2.13 -0.14 -0.93; Co(s) 2.70 -2.70 -0.08; H(l) 1.60 2.30 2.05; H(l) -2.90 -0.03 2.75; H(l) -2.27 3.45 2.32"}}, "notes": ["SiHCl3* is bound differently on the clean face (Si to 1 Co; Cl to 1 Co (×2)), so the two faces' values are of unlike states.", "Some of the clean face's values are from a cell of another width.", "On the clean face, the Si–H distance is already 1.96 Å in the minimum before the saddle, which is past what counts as a bond. ", "The two faces' tops are bound in unlike ways, so their difference includes a change of path.", "Where a top lies below the reactants or the products, the barrier is only the rise to the higher of those.", "In RPBE the reactant lies above the free molecule at this structure, so barriers and rates from that state mean little there."], "doubts": ["The barrier to getting through the layer from the gas has no estimate here, and may be what limits this step.", "Some of these results are doubtful; see the notes after them."], "notes_on_the_results": {"doubts": ["SiHCl3* on the clean face has a pose 0.54 eV lower in rev-vdW-DF2 that counts as broken, though its Si–H distance is only 1.91 Å, so its energy depends on where a bond is taken to end.", "In rev-vdW-DF2 4 of 5 starts of SiHCl3* on the clean face didn't stay as they were. The lowest of those became SiCl3* + H*, 0.54 eV below the given state, which may be short-lived.", "On PET-MAD 16 of 112 starts of SiHCl3* on the clean face broke up, so it may split as it lands. Its state is only the lowest that stayed whole."]}, "run_times": ["a search for a fragment's layers with the learned potential PET-MAD (228 atoms): 5,561 s on 16 vCPUs (AMD EPYC).", "anneals by molecular dynamics, and relaxations with a learned potential, and not DFT (158 atoms): 165 s on one shared H100.", "relaxations with a learned potential, and not DFT (158 atoms): 2 s on one shared H100.", "rev-vdW-DF2 relaxation of a slab in our DFT code, 4 runs (158 atoms): 248 to 273 s each on 16 vCPUs (AMD EPYC).", "rev-vdW-DF2 single point on a slab in our DFT code, with a search for lower electronic states, 3 runs (158 to 163 atoms): 77 to 4,153 s each on 16 vCPUs (AMD EPYC, Intel Xeon).", "a search for a fragment's poses with the learned potential PET-MAD (133 atoms): 1,006 s on 16 vCPUs (AMD EPYC).", "a search for a step's saddles with the learned potential PET-MAD, 2 runs (133 to 163 atoms): 3,218 to 3,850 s each on 16 vCPUs (AMD EPYC).", "a search for a fragment's poses among spectators with the learned potential PET-MAD (163 atoms): 887 s on 16 vCPUs (Intel Xeon).", "rev-vdW-DF2 search for a saddle and its ends in our DFT code, with the learned potential PET-MAD choosing the steps (163 atoms): 1,457 s on 16 vCPUs (AMD EPYC).", "r²SCAN+rVV10 single point on a slab in our DFT code, with a search for lower electronic states, 2 runs (158 to 163 atoms): 236 to 296 s each on 16 vCPUs (AMD EPYC).", "optB88-vdW single point on a slab in our DFT code, with a search for lower electronic states, 2 runs (158 to 163 atoms): 58 to 69 s each on 16 vCPUs (AMD EPYC).", "RPBE single point on a slab in our DFT code, with a search for lower electronic states, 2 runs (158 to 163 atoms): 49 to 148 s each on 16 vCPUs (AMD EPYC, Intel Xeon).", "rev-vdW-DF2 force constants of an adsorbate by finite differences in our DFT code (163 atoms): 2,417 s on 16 vCPUs (Intel Xeon)."]}